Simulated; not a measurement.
{"material": "amorphous SiO₂/largely crystalline HfO₂ with an oxide layer of 50% Nb and 50% Tm", "family": "dipole layers between amorphous silica and largely crystalline hafnia", "design": {"dopant": "Tm", "codopant": "Nb", "share": 50}, "added_cations_1e14_per_cm2": {"Nb": 3.63, "Tm": 3.63}, "method": "Learned potentials made this structure. NEP89 quenched the two films, and PET-MAD relaxed them, and then, with every mass set to 25 u, melted the middle of the stack at 5000 K, held it at 3200 K for 4.5 ps, cooled it to 1400 K in 9 ps and then to 100 K, and relaxed it. r²SCAN in our DFT code at 500 eV (PAW, Γ point, dipole correction) then relaxed it for up to 12 steps, towards 0.12 eV/Å. Atoms tagged 0 stayed where the potentials put them, and those tagged 2 moved as one body. The undoped stacks' and crystalline oxides' values were calculated beforehand in our DFT code, with the same PAW files. A threshold shift is the vacuum step of a blank, which is the same stack with a layer of HfO₂, less this stack's. The learned potential is poor for open 4f shells, so it melted Lu in place of Tm, and only the DFT relaxation tells the two apart. There Tm is trivalent, with its 4f electrons held in the core, so their levels are left out of the gap.", "check_against_measurements": "This method missed its check: for six elements, differences between mean shifts were 0.32 V off, where 0.25 was allowed and predicting no change gives 0.44. That supports a large change's direction, and not its size. The other quantities are unchecked. No measured shift was compared for Nb. No measured shift was compared for Tm.", "limits": "There is no silicon channel, gate metal or fixed charge, and the layer was put at the interface by hand. The potentials have no explicit long-range electrostatics. PET-MAD's energies favour large dipoles more than r²SCAN's do, so it probably exaggerates differences between layers. The slab's free faces can set its gap. The melt's height is fixed by an assumed volume for each oxide, which the added thickness mostly repeats.", "note": "This is one small glass. Its step scatters from glass to glass by 0.6 to 1.2 V, depending on the layer, so only the mean of many is a prediction. A state's shares are as our DFT code divides it among the atoms, and another division would give other shares.", "caution": "Some of these results are doubtful; see the notes after them.", "zero_of_the_shifts": "The blank only adds HfO₂ to HfO₂, which should shift nothing, yet its vacuum step lies 0.26 ± 0.05 V from that of the stack with no layer, for an unknown cause. So the zero of these shifts is unsure by about that much, and those from the blank were mostly more negative than the measured ones. This layer's mean shift is negative from the blank and positive from the stack with no layer, so the calculation doesn't show which way it moves a threshold.", "threshold_shift_of_all_cells_V": {"mean": -0.153, "standard_error": 0.073, "cells": 128, "mean_from_the_stack_with_no_layer": 0.112}, "r2SCAN": {"vacuum_step_hafnia_less_silica_eV": -1.211, "slab_gap_eV": 3.568, "highest_filled_state_shares": {"O": 0.94, "Si": 0.01, "Hf": 0.04, "Nb": 0.01, "Tm": 0.01}, "lowest_empty_state_shares": {"O": 0.34, "Si": 0.0, "Hf": 0.07, "Nb": 0.58, "Tm": 0.0}, "threshold_shift_V": -0.177, "largest_force_left_eV_per_angstrom": 0.059, "dopants": {"Nb": {"effective_coordination_number": 4.78, "oxygen_bond_angstrom": 1.926, "share_of_its_oxygens_on_Si": 0.24, "share_of_its_oxygens_on_Hf": 0.67}, "Tm": {"effective_coordination_number": 5.34, "oxygen_bond_angstrom": 2.211, "share_of_its_oxygens_on_Si": 0.43, "share_of_its_oxygens_on_Hf": 0.52}}, "Si_O_Si_bridges": 41, "oxygens_on_one_Si": 14, "O_O_bonds": 0}, "structure_from_the_learned_potentials": {"cell_angstrom": [10.5, 10.5, 29.0], "elements": "O O O Si O O Si Si O O O O O O Si O O Si Si O O O Si O O Si Si Si Si O O O Si Si O O O O O O O O O Si O Si O O O O O O Si Si Si O Si O Si O Si O O Si O Si Si O O O O O O O Hf O O O Hf O O O Hf O O O O Hf Hf Hf O Hf Hf Hf O Hf Hf O Hf O Hf Hf O O O Hf Hf O O O O O Hf O O O Hf O O O Hf Hf O Hf O Hf Hf O O O O O O O O O Hf O O O O O O O Nb Nb O Tm O O O O O Tm O O Nb O Nb O O O O O O Tm O Tm", "tags": "001010111011001110000110000011110101011110001100110011000111111100001100212122211211121222112121112111212212211112122212222121111112221122221212111111111111111111111111", "positions_angstrom": [[1.993, 1.491, 8.689], [4.124, 2.274, 7.292], [2.628, 4.343, 11.548], [9.264, 4.665, 5.768], [7.76, 1.412, 9.622], [5.684, 2.677, 5.261], [4.6, 9.744, 9.33], [1.796, 6.049, 13.905], [8.842, 3.76, 9.574], [8.797, 4.752, 7.322], [5.059, 7.681, 12.492], [1.033, 5.824, 9.672], [2.145, 7.383, 7.752], [10.11, 0.345, 8.444], [5.237, 4.201, 9.857], [8.61, 9.645, 10.295], [3.802, 3.672, 9.298], [0.971, 0.713, 7.682], [4.201, 2.12, 5.686], [4.209, 0.537, 5.324], [8.827, 8.846, 5.778], [1.66, 4.421, 14.208], [8.592, 0.135, 9.008], [0.707, 1.694, 6.399], [6.186, 9.282, 5.757], [2.077, 8.446, 6.52], [9.853, 7.606, 6.087], [4.667, 9.713, 6.145], [6.472, 1.445, 10.621], [3.022, 7.422, 10.901], [5.765, 2.94, 10.83], [6.436, 4.49, 8.804], [0.854, 7.152, 8.717], [5.116, 2.728, 15.388], [7.365, 2.613, 7.392], [3.518, 2.526, 14.868], [4.688, 10.034, 7.734], [3.073, 9.756, 9.852], [8.92, 6.345, 14.17], [0.829, 8.373, 9.803], [1.636, 9.474, 12.078], [10.065, 7.369, 7.714], [2.804, 2.816, 5.113], [7.881, 3.848, 8.309], [5.31, 0.524, 9.998], [8.981, 4.096, 11.144], [1.689, 9.894, 7.124], [1.978, 3.761, 7.39], [1.193, 6.317, 12.414], [5.043, 5.644, 10.682], [3.549, 8.567, 5.844], [7.71, 10.076, 7.781], [2.105, 8.782, 10.717], [1.301, 5.193, 11.195], [2.926, 2.761, 8.259], [8.186, 3.61, 5.095], [1.425, 3.113, 6.005], [5.247, 8.31, 9.881], [4.957, 6.924, 13.99], [5.218, 7.674, 15.372], [4.624, 7.23, 10.957], [0.048, 4.197, 11.451], [6.982, 0.574, 11.944], [8.277, 9.98, 11.859], [9.304, 6.249, 5.351], [7.235, 2.443, 5.769], [7.643, 9.903, 6.17], [7.726, 0.898, 5.479], [8.224, 3.041, 12.014], [8.296, 5.609, 11.439], [0.268, 4.088, 5.434], [0.856, 7.983, 5.536], [8.203, 4.814, 23.853], [9.219, 8.354, 20.291], [1.659, 3.061, 23.477], [3.55, 0.088, 17.942], [8.201, 1.314, 23.848], [0.188, 10.062, 22.091], [9.574, 8.311, 22.378], [6.864, 8.074, 19.411], [7.106, 6.169, 17.722], [0.186, 3.063, 22.09], [3.33, 6.632, 19.681], [5.101, 1.384, 16.345], [3.939, 1.269, 20.183], [2.911, 10.069, 21.894], [0.205, 4.752, 16.558], [1.66, 10.062, 23.479], [1.66, 6.56, 23.472], [6.911, 6.561, 23.48], [9.796, 6.561, 18.404], [10.305, 1.38, 18.335], [4.326, 8.314, 22.375], [2.897, 9.923, 19.737], [2.954, 8.314, 23.845], [7.665, 9.915, 19.786], [8.039, 6.406, 19.627], [4.524, 6.696, 18.103], [6.907, 3.061, 23.477], [2.25, 10.202, 15.017], [7.874, 2.96, 19.792], [0.119, 4.599, 18.564], [0.511, 1.313, 23.905], [6.895, 4.745, 19.852], [2.954, 4.811, 23.843], [9.574, 1.312, 22.378], [2.938, 1.028, 16.198], [5.763, 8.315, 23.905], [5.436, 3.061, 22.087], [1.898, 8.041, 19.325], [9.892, 9.191, 14.573], [9.215, 3.262, 14.802], [0.769, 10.293, 13.649], [2.912, 6.563, 21.889], [0.882, 1.79, 13.982], [5.438, 6.563, 22.091], [4.321, 1.311, 22.377], [0.513, 4.814, 23.903], [4.178, 8.432, 20.288], [8.162, 10.062, 21.894], [6.909, 10.062, 23.477], [9.572, 4.812, 22.378], [8.204, 8.312, 23.851], [2.884, 3.266, 19.776], [0.513, 8.309, 23.904], [0.06, 8.586, 18.775], [6.131, 7.883, 17.32], [9.234, 1.329, 20.207], [1.038, 2.782, 19.294], [7.602, 0.258, 15.037], [4.204, 4.81, 20.248], [8.161, 6.562, 21.895], [0.188, 6.561, 22.083], [5.762, 4.812, 23.902], [9.411, 4.767, 20.251], [6.152, 10.048, 18.123], [4.325, 4.812, 22.373], [5.76, 1.311, 23.904], [2.907, 3.057, 21.89], [2.953, 1.313, 23.853], [6.556, 2.694, 18.156], [8.158, 3.065, 21.893], [6.606, 1.189, 20.043], [5.44, 10.063, 22.084], [0.452, 3.142, 15.225], [5.331, 1.272, 18.472], [0.076, 8.649, 16.884], [7.861, 1.961, 13.719], [1.024, 10.428, 19.172], [9.19, 3.104, 18.24], [7.882, 8.509, 12.48], [9.833, 1.017, 16.382], [5.294, 4.162, 16.038], [3.736, 3.887, 13.215], [4.008, 2.871, 18.223], [3.538, 6.03, 13.856], [8.883, 9.9, 15.989], [6.193, 5.862, 13.677], [7.766, 6.65, 12.892], [1.24, 6.992, 15.004], [9.41, 0.309, 12.627], [7.911, 8.268, 16.443], [1.399, 2.197, 16.764], [8.976, 10.116, 18.283], [5.835, 2.713, 13.935], [9.929, 6.816, 16.047], [1.978, 5.144, 19.145], [5.53, 4.679, 18.058]]}, "structure_after_r2SCAN": {"cell_angstrom": [10.5, 10.5, 29.0], "elements": "O O O Si O O Si Si O O O O O O Si O O Si Si O O O Si O O Si Si Si Si O O O Si Si O O O O O O O O O Si O Si O O O O O O Si Si Si O Si O Si O Si O O Si O Si Si O O O O O O O Hf O O O Hf O O O Hf O O O O Hf Hf Hf O Hf Hf Hf O Hf Hf O Hf O Hf Hf O O O Hf Hf O O O O O Hf O O O Hf O O O Hf Hf O Hf O Hf Hf O O O O O O O O O Hf O O O O O O O Nb Nb O Tm O O O O O Tm O O Nb O Nb O O O O O O Tm O Tm", "tags": "001010111011001110000110000011110101011110001100110011000111111100001100212122211211121222112121112111212212211112122212222121111112221122221212111111111111111111111111", "positions_angstrom": [[1.993, 1.491, 8.689], [4.124, 2.274, 7.292], [2.606, 4.278, 11.453], [9.264, 4.665, 5.768], [7.744, 1.393, 9.616], [5.684, 2.677, 5.261], [4.594, 9.745, 9.324], [1.85, 5.934, 13.828], [8.874, 3.677, 9.535], [8.797, 4.752, 7.322], [5.048, 7.64, 12.441], [1.001, 5.803, 9.642], [2.145, 7.383, 7.752], [10.11, 0.345, 8.444], [5.242, 4.191, 9.847], [8.611, 9.612, 10.26], [3.816, 3.674, 9.272], [0.971, 0.713, 7.682], [4.201, 2.12, 5.686], [4.209, 0.537, 5.324], [8.827, 8.846, 5.778], [1.714, 4.3, 14.1], [8.593, 0.132, 9.003], [0.707, 1.694, 6.399], [6.186, 9.282, 5.757], [2.077, 8.446, 6.52], [9.853, 7.606, 6.087], [4.667, 9.713, 6.145], [6.462, 1.431, 10.618], [3.017, 7.392, 10.844], [5.744, 2.926, 10.823], [6.455, 4.493, 8.816], [0.854, 7.152, 8.717], [5.071, 2.539, 15.267], [7.365, 2.613, 7.392], [3.484, 2.324, 14.728], [4.688, 10.034, 7.734], [3.066, 9.749, 9.84], [8.99, 6.202, 13.976], [0.819, 8.366, 9.799], [1.651, 9.42, 12.065], [10.065, 7.369, 7.714], [2.804, 2.816, 5.113], [7.881, 3.848, 8.309], [5.281, 0.534, 9.992], [8.964, 4.028, 11.106], [1.689, 9.894, 7.124], [1.978, 3.761, 7.39], [1.211, 6.253, 12.363], [5.036, 5.634, 10.65], [3.549, 8.567, 5.844], [7.71, 10.076, 7.781], [2.111, 8.756, 10.691], [1.277, 5.137, 11.143], [2.926, 2.761, 8.259], [8.186, 3.61, 5.095], [1.425, 3.113, 6.005], [5.244, 8.307, 9.851], [4.951, 6.831, 13.898], [5.155, 7.576, 15.286], [4.616, 7.214, 10.908], [0.026, 4.148, 11.432], [6.954, 0.505, 11.91], [8.237, 9.906, 11.817], [9.304, 6.249, 5.351], [7.235, 2.443, 5.769], [7.643, 9.903, 6.17], [7.726, 0.898, 5.479], [8.191, 2.976, 11.971], [8.256, 5.536, 11.315], [0.268, 4.088, 5.434], [0.856, 7.983, 5.536], [8.079, 4.615, 23.692], [9.107, 8.167, 20.137], [1.535, 2.862, 23.316], [3.493, -0.107, 17.811], [8.077, 1.115, 23.687], [0.063, 9.863, 21.93], [9.45, 8.112, 22.217], [6.766, 7.886, 19.28], [7.003, 5.977, 17.595], [0.061, 2.864, 21.928], [3.22, 6.443, 19.518], [5.068, 1.204, 16.233], [3.846, 1.074, 20.033], [2.786, 9.87, 21.732], [0.214, 4.606, 16.43], [1.536, 9.863, 23.318], [1.536, 6.361, 23.312], [6.786, 6.362, 23.32], [9.709, 6.377, 18.251], [10.219, 1.19, 18.163], [4.202, 8.115, 22.214], [2.794, 9.725, 19.585], [2.83, 8.115, 23.684], [7.58, 9.736, 19.633], [7.942, 6.217, 19.466], [4.425, 6.518, 17.958], [6.782, 2.862, 23.316], [2.17, 10.032, 14.974], [7.79, 2.782, 19.628], [0.031, 4.412, 18.414], [0.387, 1.114, 23.744], [6.801, 4.558, 19.715], [2.83, 4.612, 23.682], [9.449, 1.113, 22.216], [2.892, 0.874, 16.099], [5.638, 8.116, 23.744], [5.312, 2.862, 21.926], [1.793, 7.852, 19.188], [9.832, 8.968, 14.442], [9.248, 3.172, 14.71], [0.712, 10.16, 13.613], [2.788, 6.364, 21.728], [0.883, 1.668, 13.854], [5.314, 6.364, 21.93], [4.197, 1.112, 22.216], [0.389, 4.616, 23.742], [4.072, 8.236, 20.132], [8.037, 9.863, 21.733], [6.785, 9.863, 23.316], [9.448, 4.613, 22.217], [8.08, 8.113, 23.69], [2.777, 3.07, 19.612], [0.389, 8.11, 23.743], [-0.036, 8.403, 18.636], [6.05, 7.706, 17.21], [9.124, 1.124, 20.037], [0.931, 2.591, 19.147], [7.511, 0.039, 14.89], [4.108, 4.61, 20.069], [8.036, 6.363, 21.734], [0.064, 6.362, 21.922], [5.638, 4.613, 23.741], [9.307, 4.567, 20.09], [6.083, 9.865, 17.987], [4.201, 4.613, 22.212], [5.636, 1.112, 23.743], [2.783, 2.858, 21.729], [2.828, 1.114, 23.692], [6.458, 2.525, 18.03], [8.034, 2.866, 21.732], [6.507, 1.003, 19.912], [5.316, 9.864, 21.924], [0.487, 3.032, 15.088], [5.247, 1.077, 18.352], [0.024, 8.494, 16.757], [7.904, 1.824, 13.681], [0.934, 10.244, 19.018], [9.103, 2.91, 18.063], [7.838, 8.434, 12.404], [9.758, 0.802, 16.204], [5.18, 3.989, 15.898], [3.734, 3.739, 13.094], [3.881, 2.654, 18.05], [3.566, 5.911, 13.731], [8.789, 9.689, 15.846], [6.212, 5.801, 13.61], [7.766, 6.57, 12.783], [1.307, 6.845, 14.959], [9.36, 0.235, 12.609], [7.846, 8.055, 16.326], [1.321, 2.023, 16.631], [8.882, 9.928, 18.118], [5.846, 2.521, 13.85], [9.933, 6.662, 15.896], [1.877, 4.942, 19.008], [5.414, 4.497, 17.938]]}, "notes_on_the_results": {"known_limit": "Where our DFT code holds a lanthanide's 4f shell in the core, it uses pslibrary's PAW files with an added f projector. That projector was set by agreement with VASP, so a repeat in VASP isn't wholly independent. "}, "run_times": ["melt and quench of 2 cells with the learned potential PET-MAD, 64 runs (168 atoms): 2,195 to 6,364 s each on 4 vCPUs (AMD EPYC, Intel Xeon).", "r²SCAN relaxation in our DFT code, 128 runs (168 atoms): 156 to 834 s each on 16 vCPUs (AMD EPYC, Intel Xeon).", "HSE06 single point in our DFT code, 4 runs (168 atoms): 662 to 961 s each on 16 vCPUs (AMD EPYC)."]}